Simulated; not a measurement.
{"formula": "AgIn3Sn2Se8", "space_group": "R3m", "property": "Mössbauer parameters", "of": {"nucleus": "119Sn"}, "method": {"name": "r²SCAN+rVV10", "program": "dft", "known_error": "In our tests its isomer shifts missed 27 measured ones by 0.12 mm/s on average, and its splittings were typically a quarter off, and too large for tin(II)."}, "notes": ["The parameters are for atoms at rest. Velocities are for the γ ray of 23.87 keV. The splitting has the sign of eQVzz, for the excited level's tabulated quadrupole moment Q of −132 mb (Stone, IAEA, INDC(NDS)-0833, 2021). A site's number counts its element's sites in the structure's order.", "The isomer shift is against CaSnO₃ or SnO₂, from the density at the nucleus by a straight line that is fitted to the measured shifts of 27 sites. How well it ranks similar crystals hasn't been tested.", "Spin–orbit coupling is left out, which can move the gradients at and beside In and Sn. In our tests it moved some heavy elements' by next to nothing, and Bi's in Bi₂Se₃ by over half."], "values": {"sites": {"Sn1": {"isomer_shift_mm_per_s": 2.13, "quadrupole_splitting_mm_per_s": 0.27, "Vzz_1e21_V_per_m2": -3.29, "asymmetry": 0, "Vzz_axis": "along c"}, "Sn2": {"isomer_shift_mm_per_s": 3.1, "quadrupole_splitting_mm_per_s": 0.03}}, "mean_isomer_shift_mm_per_s": 2.61}, "structure": {"cell": {"a": 8.242, "c": 19.269}, "sites": [["Ag", "3a", 0, 0, 0], ["In", "9b", 0.1609, 0.8391, 0.2132], ["Sn", "3a", 0, 0, 0.3726], ["Sn", "3a", 0, 0, 0.7639], ["Se", "3a", 0, 0, 0.1359], ["Se", "3a", 0, 0, 0.6221], ["Se", "9b", 0.149, 0.851, 0.4639], ["Se", "9b", 0.1756, 0.8244, 0.9586]], "relaxed_in": "r²SCAN+rVV10", "starting_structure": "a calculated one from the Alexandria database"}, "ground_state": {"method": "r²SCAN+rVV10", "program": "dft", "energy_above_hull_meV_per_atom": 52, "magnetic_order": "none"}, "notes_on_the_results": {"notes": ["At Sn2, a coarser mesh of k-points changes the quadrupole splitting by 0.01 mm/s.", "So its gradient, in 10²¹ V/m², isn't given as a value: Vzz = −0.38 along c (towards a neighbouring Se) and η = 0.", "By Löwdin's projections, Sn1's valence shell holds 1.42 s and 1.98 p electrons, of which the p orbital along the axis of Vzz holds 0.67 electrons, and the two across it 0.65 each on average; Sn2's valence shell holds 1.68 s and 1.86 p electrons, of which the p orbital along the axis of Vzz holds 0.64 electrons, and the two across it 0.61 each on average. These counts move charge from anions to cations, so they compare only between sites with like neighbours, and to about 0.03 electron. In our tests an imbalance of under 0.2 electron followed the gradient poorly. In a few test crystals an s electron was worth about +3.6 mm/s of shift, and a p electron −0.4."]}, "run_times": {"this_property": ["r²SCAN+rVV10 single point with electric field gradients, 2 runs (14 atoms): 33 s (7×7×7 k-mesh) and 44 s (8×8×8 k-mesh) on 16 vCPUs (AMD EPYC).", "r²SCAN+rVV10 single point (14 atoms, 7×7×7 k-mesh): 36 s on 16 vCPUs (AMD EPYC).", "Together these used 30 vCPU-minutes."]}}